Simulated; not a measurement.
{"formula": "BiRh2O5", "space_group": "Cmcm", "property": "band gap", "method": {"name": "HSE06, without phonons or spin–orbit coupling, but for the values that name the coupling", "program": "dft", "known_error": "In our tests HSE06 closed several narrow gaps, of up to 0.3 eV, and an optical one of 0.75 eV. A zero can also be false where the real crystal has a lower symmetry."}, "notes": ["The calculation keeps the crystal's symmetry, so it could miss a gap that needs orbitals or charges to order, or atoms to pair."], "caution": "The crystal's structure or ground state is in some doubt; see the notes after the results.", "structure": {"cell": {"a": 3.975, "b": 9.991, "c": 9.764}, "sites": [["Bi", "4c", 0, 0.0681, 0.25], ["Rh", "8f", 0, 0.3555, 0.0549], ["O", "4c", 0, 0.2762, 0.25], ["O", "8f", 0, 0.1664, 0.5232], ["O", "8f", 0, 0.4505, 0.6196]], "relaxed_in": "r²SCAN", "starting_structure": "a calculated one from the Alexandria database"}, "values": {"band_gap_eV": 0.0, "band_gap_with_spin_orbit_eV": 0.0}, "ground_state": {"method": "r²SCAN", "program": "dft", "energy_above_hull_meV_per_atom": 70, "band_gap_eV": 0.0, "band_gap_with_spin_orbit_eV": 0.0, "magnetic_order": "none"}, "notes_on_the_results": {"notes": ["When HSE06 is made self-consistent with spin–orbit coupling, there is still no gap.", "The remaining notes are on the crystal's structure and ground state.", "The crystal lies 70 meV per atom above another structure of this formula, one built by analogy with a form of CeRh₂O₅, in space group Pnma."]}, "run_times": {"this_property": ["HSE06 single point with band energies (16 atoms, 96 k-points, bands at 9 k-points): 29 s on 16 vCPUs (Intel Xeon).", "HSE06 single point (16 atoms, 96 k-points): 73 s on 16 vCPUs (Intel Xeon).", "r²SCAN+SOC single point with band energies (16 atoms, 180 k-points, with a search for the band edges over many further k-points): 57 s on 16 vCPUs (Intel Xeon).", "HSE06+SOC single point with band energies (16 atoms, 96 k-points, bands at 4 k-points): 5.8 min on 32 vCPUs (Intel Xeon).", "Together these used 3.8 vCPU-hours."]}}